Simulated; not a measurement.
{"formula": "LaRh4O8", "space_group": "C2/m", "property": "band gap", "method": {"name": "HSE06, without phonons or spin–orbit coupling", "program": "dft", "known_error": "We have no test on such magnets, and in our tests on 44 magnetic insulators of 3d metals HSE06 missed the measured gap by 0.7 eV on average."}, "notes": ["The least direct gap is taken within one spin.", "In our tests on eight semiconductors of Ru or Ir, HSE06's gaps were 0.3 eV wider than measured on average, and r²SCAN's were the nearer in six.", "An atomic sphere holds only a third to three quarters of a 4d or 5d ion's spin.", "Coordinates of k are in the reciprocal axes of the conventional cell.", "The remaining notes are on the crystal's structure and ground state.", "Without a U, r²SCAN can turn an insulating oxide or halide with moments into a metal.", "r²SCAN can give a metal moments that are too large, or that the real one lacks, and can choose the wrong order."], "caution": "Some of these results are doubtful; see the notes after them.", "structure": {"cell": {"a": 10.606, "b": 6.119, "c": 7.696, "beta": 132.94}, "sites": [["La", "2a", 0, 0, 0], ["Rh", "4h", 0, 0.2518, 0.5], ["Rh", "4i", 0.2591, 0, 0.516], ["O", "4i", 0.0014, 0, 0.6788], ["O", "4i", 0.495, 0, 0.3285], ["O", "8j", 0.2419, 0.2416, 0.316]], "relaxed_in": "r²SCAN", "starting_structure": "a calculated one from the Alexandria database"}, "values": {"band_gap_eV": 0.64, "gap_type": "indirect", "valence_top_at": "zone-boundary point k = (1, 0, 0)", "conduction_bottom_at": "Γ", "least_direct_gap_eV": 0.74, "least_direct_gap_at": "zone-boundary point k = (1, 0, 0)", "sizes_of_the_largest_moments_within_atomic_spheres_μB": {"Rh": 0.22, "O": 0.14}}, "ground_state": {"method": "r²SCAN", "program": "dft", "energy_above_hull_meV_per_atom": 80, "band_gap_eV": 0.0, "magnetic_order": "ferromagnetic", "kind_of_order_is_decided_in_this_method": false}, "notes_on_the_results": {"notes": ["Both edges belong to the minority spin.", "HSE06 can hold up moments and open a false gap in a compound of a 4d or 5d metal that is really a metal, as many ruthenates and molybdates are.", "The structure was relaxed as a metal's, since r²SCAN leaves it no gap.", "The remaining notes are on the crystal's structure and ground state.", "Another structure of this formula, one from Alexandria in space group R-3m, lies 20 meV per atom below the crystal.", "The magnetic order is undecided, since the lowest states are too close to rank with confidence.", "The ground state's Fermi level lies about 0.2 eV below a gap of about 1.4 eV, with 1 hole between them for every 13 atoms."]}, "run_times": {"this_property": ["HSE06 single point with band energies, 2 runs (13 atoms, 100 k-points, bands at 5 k-points, spin-polarised): 62 s to 1.8 min each on 16 vCPUs (Intel Xeon).", "PBEsol+U single point (13 atoms, 16 k-points, spin-polarised): 11 s on 4 vCPUs (Intel Xeon).", "HSE06 single point (13 atoms, 100 k-points, spin-polarised): 57 s on 16 vCPUs (Intel Xeon).", "Together these used 60 vCPU-minutes."]}}